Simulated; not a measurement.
{"formula": "ScNi2B", "space_group": "P6_222", "property": "electric field gradients and quadrupole couplings", "method": {"name": "r²SCAN", "program": "our DFT code", "known_error": "In our tests on 74 crystals, 83 quadrupole couplings of various elements lay typically 10% from the measured ones, and within 25% four times in five, though small ones can be far off."}, "notes": ["The gradients are for atoms at rest. Vzz is the tensor's principal value of largest size. A coupling is the size of eQVzz/h, for the isotope's tabulated quadrupole moment Q (Stone, IAEA, INDC(NDS)-0833, 2021).", "The gradient at Ni is less sure than the known error says. In our repeats of gradients over 0.3 × 10²¹ V/m² that passed our other checks, our DFT code's and VASP's sizes differed by over a quarter at 17 of 48 sites of Ni and 12 of 44 of Ir, against 4% of all others."], "caution": "Some of these results are doubtful; see the notes after them.", "structure": {"cell": {"a": 4.847, "c": 7.1}, "sites": [["Sc", "3c", 0.5, 0, 0], ["Ni", "6i", 0.1428, 0.2856, 0], ["B", "3d", 0.5, 0, 0.5]], "relaxed_in": "r²SCAN", "starting_structure": "a calculated one from the Alexandria database"}, "values": {"sites": {"Sc": {"Vzz_1e21_V_per_m2": -1.79, "asymmetry": 0.72, "isotope": "45Sc", "quadrupole_coupling_size_MHz": 9.53, "highest_NQR_line_MHz": 1.93}, "Ni": {"Vzz_1e21_V_per_m2": 1.08, "asymmetry": 0.88, "isotope": "61Ni", "quadrupole_coupling_size_MHz": 4.23, "highest_NQR_line_MHz": 2.37}, "B": {"Vzz_1e21_V_per_m2": 0.88, "asymmetry": 0.31, "Vzz_axis": "at right angles to c", "isotope": "11B", "quadrupole_coupling_size_MHz": 0.861, "highest_NQR_line_MHz": 0.437}}}, "ground_state": {"method": "r²SCAN", "program": "our DFT code", "energy_above_hull_meV_per_atom": 32, "magnetic_order": "none"}, "notes_on_the_results": {"notes": ["By Löwdin's projections, B's p orbital along the axis of Vzz holds 0.94 electrons, and the two across it 1.01 each on average. These counts move charge from anions to cations, so they compare only between sites with like neighbours, and to about 0.03 electron. In our tests an imbalance of under 0.2 electron followed the gradient poorly.", "At Sc and Ni, a coarser mesh of k-points may change the gradient by up to a quarter, or by 0.04 × 10²¹ V/m² where it is small.", "Where the asymmetry is near 1, Vzz's sign and axis say little.", "The remaining notes are on the crystal's structure and ground state.", "The ground state's bands, in r²SCAN, touch or overlap only slightly, and that functional can close a real gap."]}, "run_times": {"this_property": ["Our DFT code, r²SCAN single point with electric field gradients (12 atoms, 1,521 k-points): 16 s on 16 vCPUs (AMD EPYC).", "Our DFT code, r²SCAN single point with electric field gradients (12 atoms, 700 k-points): 24 s on 4 vCPUs (AMD EPYC).", "Our DFT code, r²SCAN single point (12 atoms, 700 k-points): 36 s on 4 vCPUs (AMD EPYC).", "Together these used 8.3 vCPU-minutes."]}}